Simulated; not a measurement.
{"formula": "Ca3AlP3", "space_group": "P2_1/c", "property": "Bader charges", "method": {"name": "r²SCAN, with Bader's analysis of the density", "program": "our DFT code", "known_error": "In our tests on over 100 crystals, our DFT code's and VASP's mean charges of an element differed by 0.01 e in the median, and by about 0.3 e at most, in perchlorates, where our DFT code's match a calculation with all the electrons."}, "notes": ["Sites are numbered by element in the order of the structure's list, and are given only where an element's atoms differ by 0.05 e or more.", "A Bader charge is not an oxidation state: in a salt it's usually smaller, and in an alloy it also counts how the atoms share the space.", "Our own script averages the atoms' charges, and gives any maximum of the density on a bond between two like atoms of a non-metal or metalloid to those atoms.", "The remaining notes are on the crystal's structure and ground state.", "The gap in r²SCAN is typically 20 to 30% too narrow, by our tests."], "caution": "The crystal's structure or ground state is in some doubt; see the notes after the results.", "structure": {"cell": {"a": 8.086, "b": 7.235, "c": 11.306, "beta": 99.04}, "sites": [["Ca", "4e", 0.0941, 0.2377, 0.081], ["Ca", "4e", 0.2127, 0.7404, 0.2189], ["Ca", "4e", 0.4021, 0.1815, 0.8817], ["Al", "4e", 0.3194, 0.5814, 0.9615], ["P", "4e", 0.1047, 0.0745, 0.3385], ["P", "4e", 0.2483, 0.6093, 0.4899], ["P", "4e", 0.4324, 0.0702, 0.641]], "relaxed_in": "r²SCAN", "starting_structure": "a calculated one from the Alexandria database"}, "values": {"mean_charges_e": {"Ca": 1.45, "Al": 2.12, "P": -2.15}, "charges_of_unlike_sites_e": {"P1": -2.13, "P2": -2.13, "P3": -2.19}, "mean_basin_volumes_Å3": {"Ca": 14.4, "Al": 6.0, "P": 38.0}}, "ground_state": {"method": "r²SCAN", "program": "our DFT code", "energy_above_hull_meV_per_atom": 12, "magnetic_order": "none"}, "notes_on_the_results": {"notes": ["The remaining notes are on the crystal's structure and ground state.", "The crystal lies 12 meV per atom above another structure of this formula, one built by analogy with a form of Ca₃InP₃, in space group Pnma."]}, "run_times": {"this_property": ["Our DFT code, r²SCAN single point with Bader charges (28 atoms, 60 k-points): 17 s on 16 vCPUs (AMD EPYC)."]}}